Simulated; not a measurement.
{"formula": "MgBeSn2P4", "space_group": "I-4", "property": "effective masses", "method": {"name": "r²SCAN without spin–orbit coupling or phonons, as the bare bands' conductivity masses, averaged over each edge's carriers at 300 K", "program": "The DFT code and BoltzTraP2 26.3.1", "known_error": "In our tests against HSE06 with spin–orbit coupling, r²SCAN's mean masses were 8% off for the electrons of 12 semiconductors and 13% off for the holes of nine, which were mostly too light."}, "notes": ["A carrier's mass is the harmonic mean over directions.", "The distance to the next band is the least at one k-point, among the states within 0.1 eV of the edge.", "Spin–orbit coupling on its heavy atoms can change the masses markedly.", "Spin–orbit coupling splits a degenerate valence top, and can make the holes' density-of-states mass lighter.", "Coordinates of k are in the reciprocal axes of the conventional cell.", "The remaining notes are on the crystal's structure and ground state.", "The gap in r²SCAN is typically 20 to 30% too narrow, by our tests."], "values": {"electron_mass_mₑ": 0.31, "electron_masses_by_direction_mₑ": {"in the ab plane": 0.25, "along c": 0.53}, "electron_density_of_states_mass_mₑ": 0.51, "effective_density_of_conduction_states_at_300_K_per_cm3": 9e+18, "conduction_bottom_at": "zone-boundary point k = (0.5, 0.5, 0)", "distance_to_the_next_conduction_band_eV": 0.1, "hole_mass_mₑ": 0.49, "hole_masses_by_direction_mₑ": {"in the ab plane": 0.46, "along c": 0.56}, "hole_density_of_states_mass_mₑ": 1.2, "effective_density_of_valence_states_at_300_K_per_cm3": 3.3e+19, "valence_top_at": "Γ", "distance_to_the_next_valence_band_eV": 0.0}, "structure": {"cell": {"a": 5.613, "c": 11.34}, "sites": [["Mg", "2a", 0, 0, 0], ["Be", "2c", 0, 0.5, 0.25], ["Sn", "2b", 0, 0, 0.5], ["Sn", "2d", 0, 0.5, 0.75], ["P", "8g", 0.2251, 0.2739, 0.1346]], "relaxed_in": "r²SCAN", "starting_structure": "a calculated one from the Open Quantum Materials Database"}, "ground_state": {"method": "r²SCAN", "program": "dft", "energy_above_hull_meV_per_atom": 30, "magnetic_order": "none"}, "notes_on_the_results": {"notes": ["Two bands meet at the valence top."]}, "run_times": {"this_property": ["r²SCAN single point with band energies (8 atoms, 4×4×4 k-mesh, bands at 49 k-points): 12 s on 4 vCPUs (AMD EPYC).", "r²SCAN single point with band energies, 5 runs (8 atoms, 4×4×4 k-mesh): from 6 s (bands at 263 k-points) to 13 s (bands at 261 k-points) on 16 vCPUs (AMD EPYC), summing to 44 s.", "BoltzTraP2, band interpolation and Boltzmann transport (8 atoms, 7 bands, 794 irreducible k-points): 19 s on 4 vCPUs (AMD EPYC).", "Together these used 14 vCPU-minutes."]}}